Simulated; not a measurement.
{"formula": "C15H15F3N4O2", "space_group": "P-1", "property": "electric field gradients and quadrupole couplings", "method": {"name": "r²SCAN+rVV10", "program": "dft", "known_error": "In our tests on 74 crystals, 83 quadrupole couplings of various elements lay typically 10% from the measured ones, and within 25% four times in five, though small ones can be far off."}, "notes": ["The gradients are for atoms at rest. Vzz is the tensor's principal value of largest size. A coupling is the size of eQVzz/h, for the isotope's tabulated quadrupole moment Q (Stone, IAEA, INDC(NDS)-0833, 2021). A site's number counts its element's sites in the structure's order.", "Our tests had no ²H, and no ¹⁴N in a molecule. Where water or a CH₃, NH₃ or NH₄ group turns, a measured coupling is an average, and can be far smaller.", "The remaining notes are on the crystal's structure and ground state.", "In a crystal of molecules, the gap in r²SCAN+rVV10 was typically 35 to 45% narrower than by G₀W₀ in our tests."], "caution": "Some of these results are doubtful; see the notes after them.", "values": {"sites": {"C1": {"Vzz_1e21_V_per_m2": -2.63, "asymmetry": 0.28}, "C2": {"Vzz_1e21_V_per_m2": 1.97, "asymmetry": 0.41}, "C3": {"Vzz_1e21_V_per_m2": -2.48, "asymmetry": 0.04}, "C4": {"Vzz_1e21_V_per_m2": -2.58, "asymmetry": 0.32}, "C5": {"Vzz_1e21_V_per_m2": 1.22, "asymmetry": 0.04}, "C6": {"Vzz_1e21_V_per_m2": 0.89, "asymmetry": 0.37}, "C7": {"Vzz_1e21_V_per_m2": -0.49, "asymmetry": 0.39}, "C8": {"Vzz_1e21_V_per_m2": 1.94, "asymmetry": 0.5}, "C9": {"Vzz_1e21_V_per_m2": 0.97, "asymmetry": 0.13}, "C10": {"Vzz_1e21_V_per_m2": 1.82, "asymmetry": 0.22}, "C11": {"Vzz_1e21_V_per_m2": -2.38, "asymmetry": 0.11}, "C12": {"Vzz_1e21_V_per_m2": 1.81, "asymmetry": 0.19}, "C13": {"Vzz_1e21_V_per_m2": 1.44, "asymmetry": 0.16}, "C14": {"Vzz_1e21_V_per_m2": -4.53, "asymmetry": 0.02}, "C15": {"Vzz_1e21_V_per_m2": 3.11, "asymmetry": 0.08}, "H1": {"Vzz_1e21_V_per_m2": 2.8, "asymmetry": 0.03, "isotope": "2H", "quadrupole_coupling_size_MHz": 0.194, "highest_NQR_line_MHz": 0.147}, "H2": {"Vzz_1e21_V_per_m2": 3.17, "asymmetry": 0.17, "isotope": "2H", "quadrupole_coupling_size_MHz": 0.219, "highest_NQR_line_MHz": 0.174}, "H3": {"Vzz_1e21_V_per_m2": 2.88, "asymmetry": 0.04, "isotope": "2H", "quadrupole_coupling_size_MHz": 0.199, "highest_NQR_line_MHz": 0.151}, "H4": {"Vzz_1e21_V_per_m2": 2.78, "asymmetry": 0.03, "isotope": "2H", "quadrupole_coupling_size_MHz": 0.192, "highest_NQR_line_MHz": 0.146}, "H5": {"Vzz_1e21_V_per_m2": 2.6, "asymmetry": 0.26, "isotope": "2H", "quadrupole_coupling_size_MHz": 0.179, "highest_NQR_line_MHz": 0.146}, "H6": {"Vzz_1e21_V_per_m2": 2.76, "asymmetry": 0.03, "isotope": "2H", "quadrupole_coupling_size_MHz": 0.191, "highest_NQR_line_MHz": 0.144}, "H7": {"Vzz_1e21_V_per_m2": 3.03, "asymmetry": 0.08, "isotope": "2H", "quadrupole_coupling_size_MHz": 0.209, "highest_NQR_line_MHz": 0.161}, "H8": {"Vzz_1e21_V_per_m2": 2.83, "asymmetry": 0.04, "isotope": "2H", "quadrupole_coupling_size_MHz": 0.196, "highest_NQR_line_MHz": 0.149}, "H9": {"Vzz_1e21_V_per_m2": 3.09, "asymmetry": 0.18, "isotope": "2H", "quadrupole_coupling_size_MHz": 0.214, "highest_NQR_line_MHz": 0.17}, "H10": {"Vzz_1e21_V_per_m2": 2.66, "asymmetry": 0.25, "isotope": "2H", "quadrupole_coupling_size_MHz": 0.184, "highest_NQR_line_MHz": 0.149}, "H11": {"Vzz_1e21_V_per_m2": 3.04, "asymmetry": 0.09, "isotope": "2H", "quadrupole_coupling_size_MHz": 0.21, "highest_NQR_line_MHz": 0.162}, "H12": {"Vzz_1e21_V_per_m2": 2.75, "asymmetry": 0.02, "isotope": "2H", "quadrupole_coupling_size_MHz": 0.19, "highest_NQR_line_MHz": 0.144}, "H13": {"Vzz_1e21_V_per_m2": 3.0, "asymmetry": 0.07, "isotope": "2H", "quadrupole_coupling_size_MHz": 0.207, "highest_NQR_line_MHz": 0.159}, "H14": {"Vzz_1e21_V_per_m2": 2.99, "asymmetry": 0.08, "isotope": "2H", "quadrupole_coupling_size_MHz": 0.206, "highest_NQR_line_MHz": 0.159}, "H15": {"Vzz_1e21_V_per_m2": 2.97, "asymmetry": 0.08, "isotope": "2H", "quadrupole_coupling_size_MHz": 0.205, "highest_NQR_line_MHz": 0.158}, "O1": {"Vzz_1e21_V_per_m2": -13.3, "asymmetry": 0.43, "isotope": "17O", "quadrupole_coupling_size_MHz": 8.23, "highest_NQR_line_MHz": 2.39}, "O2": {"Vzz_1e21_V_per_m2": -12.9, "asymmetry": 0.53, "isotope": "17O", "quadrupole_coupling_size_MHz": 7.97, "highest_NQR_line_MHz": 2.28}, "N1": {"Vzz_1e21_V_per_m2": -5.51, "asymmetry": 0.31, "Vzz_axis": "at 90° to the line to its nearest atom, an H", "isotope": "14N", "quadrupole_coupling_size_MHz": 2.73, "highest_NQR_line_MHz": 2.26}, "N2": {"Vzz_1e21_V_per_m2": -8.31, "asymmetry": 0.98, "isotope": "14N", "quadrupole_coupling_size_MHz": 4.11, "highest_NQR_line_MHz": 4.08}, "N3": {"Vzz_1e21_V_per_m2": -5.43, "asymmetry": 0.34, "Vzz_axis": "at 90° to the line to its nearest atom, an H", "isotope": "14N", "quadrupole_coupling_size_MHz": 2.68, "highest_NQR_line_MHz": 2.24}, "N4": {"Vzz_1e21_V_per_m2": -8.48, "asymmetry": 0.94, "Vzz_axis": "at 87° to the line to its nearest atom, an H", "isotope": "14N", "quadrupole_coupling_size_MHz": 4.19, "highest_NQR_line_MHz": 4.13}, "F1": {"Vzz_1e21_V_per_m2": 26.9, "asymmetry": 0.05}, "F2": {"Vzz_1e21_V_per_m2": 27.1, "asymmetry": 0.04}, "F3": {"Vzz_1e21_V_per_m2": 27.1, "asymmetry": 0.02}}}, "structure": {"cell": {"a": 8.174, "b": 9.232, "c": 10.57, "alpha": 84.19, "beta": 86.79, "gamma": 66.23}, "sites": [["C", "2i", 0.0228, 0.1372, 0.3916], ["C", "2i", 0.0314, 0.0332, 0.2977], ["C", "2i", 0.0617, 0.0846, 0.8412], ["C", "2i", 0.0871, 0.2689, 0.5356], ["C", "2i", 0.1238, 0.8483, 0.1565], ["C", "2i", 0.1764, 0.5692, 0.8716], ["C", "2i", 0.1635, 0.1525, 0.4501], ["C", "2i", 0.1766, 0.3267, 0.6174], ["C", "2i", 0.1893, 0.1183, 0.9151], ["C", "2i", 0.1826, 0.9223, 0.2431], ["C", "2i", 0.2192, 0.463, 0.7672], ["C", "2i", 0.3583, 0.2922, 0.6189], ["C", "2i", 0.3844, 0.3783, 0.7126], ["C", "2i", 0.3874, 0.262, 0.1699], ["C", "2i", 0.4164, 0.3389, 0.2859], ["H", "2i", 0.1152, 0.5269, 0.9536], ["H", "2i", 0.0395, 0.5238, 0.2721], ["H", "2i", 0.1149, 0.2142, 0.9743], ["H", "2i", 0.269, 0.0151, 0.978], ["H", "2i", 0.1914, 0.5952, 0.423], ["H", "2i", 0.0849, 0.6906, 0.8421], ["H", "2i", 0.206, 0.7564, 0.0972], ["H", "2i", 0.2995, 0.5724, 0.903], ["H", "2i", 0.2449, 0.9049, 0.7321], ["H", "2i", 0.2606, 0.7283, 0.5853], ["H", "2i", 0.3041, 0.0849, 0.4342], ["H", "2i", 0.281, 0.1537, 0.8535], ["H", "2i", 0.3188, 0.8998, 0.2634], ["H", "2i", 0.4579, 0.2177, 0.5557], ["H", "2i", 0.5091, 0.3808, 0.7382], ["O", "2i", 0.293, 0.4665, 0.3097], ["O", "2i", 0.4368, 0.7366, 0.6617], ["N", "2i", 0.0943, 0.4314, 0.7082], ["N", "2i", 0.0917, 0.6792, 0.4726], ["N", "2i", 0.1156, 0.9734, 0.7551], ["N", "2i", 0.1307, 0.7595, 0.5584], ["F", "2i", 0.2148, 0.3182, 0.1388], ["F", "2i", 0.4462, 0.1037, 0.1913], ["F", "2i", 0.522, 0.7076, 0.933]], "relaxed_in": "r²SCAN+rVV10", "starting_structure": "a measured one from the Crystallography Open Database"}, "ground_state": {"method": "r²SCAN+rVV10", "program": "dft", "energy_above_hull_meV_per_atom": 266, "magnetic_order": "none"}, "notes_on_the_results": {"notes": ["By Löwdin's projections, N1's p orbital along the axis of Vzz holds 1.53 electrons, and the two across it 1.24 each on average; N2's p orbital along the axis of Vzz holds 1.54 electrons, and the two across it 1.18 each on average; N4's p orbital along the axis of Vzz holds 1.55 electrons, and the two across it 1.18 each on average. These counts move charge from anions to cations, so they compare only between sites with like neighbours, and to about 0.03 electron. In our tests such counts followed large changes of a gradient, but not always those of about 10%.", "Where the asymmetry is near 1, Vzz's sign and axis say little.", "The remaining notes are on the crystal's structure and ground state.", "Its volume ends 5% smaller than in the measured structure from which it began. The calculation leaves out thermal and zero-point expansion."]}, "run_times": {"this_property": ["r²SCAN+rVV10 single point with electric field gradients (78 atoms, 60 k-points): 66 s on 16 vCPUs (Intel Xeon).", "r²SCAN+rVV10 single point (78 atoms, 60 k-points): 79 s on 16 vCPUs (Intel Xeon).", "Together these used 39 vCPU-minutes."]}}